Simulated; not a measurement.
{"material": "amorphous SiO₂/largely crystalline HfO₂ with an oxide layer of Sm, at 10.9×10¹⁴ cations/cm²", "family": "thinner and thicker dipole layers between amorphous silica and largely crystalline hafnia", "design": {"dopant": "Sm", "codopant": null, "share": 50, "cations": 12}, "added_cations_1e14_per_cm2": {"Sm": 10.88}, "method": "Learned potentials made this structure. NEP89 quenched the two films, and PET-MAD relaxed them, and then, with every mass set to 25 u, melted the middle of the stack at 5000 K, held it at 3200 K for 4.5 ps, cooled it to 1400 K in 9 ps and then to 100 K, and relaxed it. r²SCAN in our DFT code at 500 eV (PAW, Γ point, dipole correction) then relaxed it for up to 12 steps, towards 0.12 eV/Å. Atoms tagged 0 stayed where the potentials put them, and those tagged 2 moved as one body. The undoped stacks' and crystalline oxides' values were calculated beforehand in our DFT code, with the same PAW files. A threshold shift is the vacuum step of a blank, which is the same stack with a layer of HfO₂, less this stack's. The learned potential is poor for open 4f shells, so it melted Y in place of Sm, and only the DFT relaxation tells the two apart. There Sm is trivalent, with its 4f electrons held in the core, so their levels are left out of the gap. The blank's layer has as many cations as this one. What HSE06 adds to the blank is taken from a blank with eight. No cell was tested for whether bonds still join the silica to the hafnia.", "check_against_measurements": "At this dose the method failed its check. With La, Al and Y, mean shifts from the blank were 0.37 V off, where predicting no shift gives 0.29, though the three came out in the measured order. From the stack with no layer, which wasn't the check's zero, they were 0.20 V off. The measured values were interpolated or scaled from other doses, and the other elements and quantities are unchecked at this one. No measured shift was compared for Sm.", "limits": "There is no silicon channel, gate metal or fixed charge, and the layer was put at the interface by hand. The potentials have no explicit long-range electrostatics. PET-MAD's energies favour large dipoles more than r²SCAN's do, so it probably exaggerates differences between layers. The slab's free faces can set its gap. The melt's height is fixed by an assumed volume for each oxide, which the added thickness mostly repeats.", "note": "This is one small glass. Its step scatters from glass to glass by 0.6 to 1.2 V, depending on the layer, so only the mean of many is a prediction. A state's shares are as our DFT code divides it among the atoms, and another division would give other shares.", "caution": "Some of these results are doubtful; see the notes after them.", "zero_of_the_shifts": "The blank only adds HfO₂ to HfO₂, which should shift nothing, yet its vacuum step lies 0.41 ± 0.05 V from that of the stack with no layer, for an unknown cause. So the zero of these shifts is unsure by about that much, and those from the blank were mostly more negative than the measured ones.", "threshold_shift_of_all_cells_V": {"mean": -0.687, "standard_error": 0.083, "cells": 125, "mean_from_the_stack_with_no_layer": -0.275}, "r2SCAN": {"vacuum_step_hafnia_less_silica_eV": -1.462, "slab_gap_eV": 4.15, "highest_filled_state_shares": {"O": 0.95, "Si": 0.0, "Hf": 0.01, "Sm": 0.04}, "lowest_empty_state_shares": {"O": 0.39, "Si": 0.0, "Hf": 0.61, "Sm": 0.0}, "threshold_shift_V": 0.004, "largest_force_left_eV_per_angstrom": 0.11, "dopants": {"Sm": {"effective_coordination_number": 5.12, "oxygen_bond_angstrom": 2.306, "share_of_its_oxygens_on_Si": 0.43, "share_of_its_oxygens_on_Hf": 0.43}}, "Si_O_Si_bridges": 41, "oxygens_on_one_Si": 14, "O_O_bonds": 0}, "structure_from_the_learned_potentials": {"cell_angstrom": [10.5, 10.5, 31.0], "elements": "O O O O O O O O O Si O O Si Si O Si Si Si O O O O O O O Si O O O O O Si O O O O O O O O O O Si Si Si O Si O O O Si O O O Si Si O O Si Si Si O Si O Si Si O O Si O Si Si O Hf O O O O O O O Hf Hf O O O Hf Hf O Hf O O O Hf Hf O Hf O O O Hf O O O O O O Hf O O O O Hf O O Hf O Hf Hf O O O O Hf O Hf O O O O O Hf O Hf Hf O Hf Hf O Hf O Hf O O O Sm O O O Sm O O Sm O O Sm Sm Sm Sm O O O Sm Sm O O Sm O Sm O O O Sm O", "tags": "100100010010101110101101110110001101111000110010000000101110111110110000222121121221112121122211111112121211212221111122122112111222221221222122111111111111111111111111111111", "positions_angstrom": [[2.257, 2.282, 10.417], [7.977, 2.748, 7.065], [0.426, 9.484, 7.647], [1.127, 8.076, 11.239], [2.584, 2.646, 5.937], [4.185, 0.449, 6.398], [9.515, 9.741, 5.46], [1.934, 5.947, 10.188], [2.039, 4.202, 7.963], [7.746, 1.691, 8.26], [3.241, 6.918, 12.447], [6.371, 1.012, 7.803], [2.382, 0.9, 9.655], [0.568, 9.525, 6.02], [6.822, 1.234, 16.724], [5.216, 4.901, 9.876], [0.19, 4.021, 12.454], [9.56, 9.828, 8.435], [5.694, 9.39, 10.985], [1.297, 8.131, 5.523], [8.507, 6.114, 10.352], [3.826, 0.239, 10.088], [8.597, 4.931, 5.823], [8.955, 7.959, 12.229], [7.692, 2.274, 9.764], [3.07, 3.144, 11.498], [0.085, 3.268, 6.435], [7.672, 5.832, 12.891], [5.75, 5.726, 11.179], [8.351, 9.051, 7.679], [9.152, 0.88, 8.265], [5.559, 10.349, 7.056], [3.726, 2.261, 12.718], [10.242, 5.571, 12.269], [2.138, 6.81, 7.699], [1.268, 10.451, 10.248], [9.556, 9.438, 10.056], [7.048, 3.47, 11.97], [1.845, 3.988, 12.176], [9.245, 4.48, 8.407], [2.243, 1.184, 8.089], [7.773, 6.522, 7.774], [8.892, 6.399, 11.931], [2.501, 7.234, 11.076], [9.147, 3.828, 6.899], [1.614, 5.299, 5.64], [6.436, 4.894, 12.432], [8.038, 7.598, 5.438], [1.598, 0.23, 5.687], [6.657, 4.666, 9.034], [1.607, 3.85, 6.445], [4.051, 5.562, 8.957], [10.165, 6.702, 6.803], [6.602, 9.758, 5.916], [8.18, 2.467, 11.326], [1.216, 6.734, 6.364], [4.406, 1.201, 15.786], [10.143, 1.798, 17.774], [4.608, 9.282, 9.797], [2.69, 1.112, 6.52], [5.37, 1.948, 16.928], [5.946, 9.841, 13.744], [0.346, 9.46, 11.14], [3.515, 8.131, 10.091], [1.164, 9.769, 14.041], [8.066, 5.465, 8.955], [4.351, 3.712, 10.644], [0.218, 10.074, 12.664], [8.619, 6.443, 6.401], [5.19, 9.317, 8.288], [2.451, 5.576, 8.711], [8.099, 9.102, 6.067], [5.511, 3.96, 23.745], [4.041, 7.461, 25.132], [2.746, 2.214, 25.508], [1.638, 5.629, 21.96], [5.188, 9.21, 25.558], [6.91, 5.697, 21.89], [7.053, 0.583, 19.841], [8.04, 3.962, 23.555], [6.757, 3.896, 19.963], [6.628, 5.71, 24.036], [1.377, 2.214, 24.033], [1.527, 2.278, 21.821], [9.409, 5.75, 21.233], [1.829, 9.28, 21.768], [1.378, 9.212, 24.03], [10.41, 5.784, 19.219], [10.439, 2.21, 25.559], [2.814, 0.681, 21.436], [5.828, 7.491, 15.765], [2.746, 9.215, 25.505], [2.744, 5.717, 25.506], [4.041, 0.461, 25.135], [8.279, 4.004, 21.325], [3.613, 9.259, 16.897], [2.786, 3.979, 21.334], [4.727, 1.586, 18.38], [1.471, 6.105, 17.768], [4.103, 5.706, 21.518], [5.82, 9.245, 20.023], [2.791, 7.462, 23.548], [4.124, 8.116, 20.2], [5.186, 5.71, 25.558], [1.796, 0.711, 19.666], [7.995, 5.714, 25.512], [6.869, 2.15, 21.906], [5.483, 2.164, 20.283], [0.261, 3.963, 23.746], [6.833, 7.26, 19.843], [0.262, 7.463, 23.745], [10.439, 9.212, 25.558], [9.292, 7.462, 25.138], [1.076, 9.148, 18.068], [9.391, 2.233, 21.392], [5.541, 5.548, 20.15], [9.657, 0.291, 19.791], [0.414, 9.172, 20.096], [4.04, 3.96, 25.136], [8.041, 0.462, 23.553], [9.223, 6.123, 17.615], [7.997, 2.214, 25.513], [8.042, 7.461, 23.554], [0.18, 2.279, 19.724], [4.676, 6.118, 18.386], [6.628, 2.213, 24.038], [6.883, 9.186, 21.789], [4.579, 0.204, 20.639], [1.514, 7.33, 20.003], [2.791, 0.463, 23.549], [5.513, 0.463, 23.746], [9.294, 0.461, 25.136], [0.262, 0.462, 23.742], [1.376, 5.714, 24.032], [2.792, 7.279, 21.518], [5.188, 2.211, 25.562], [6.629, 9.212, 24.035], [8.338, 0.469, 21.456], [5.515, 7.461, 23.745], [9.291, 3.962, 25.139], [7.997, 9.215, 25.511], [8.308, 7.434, 21.372], [2.788, 3.963, 23.551], [10.438, 5.713, 25.56], [2.243, 2.75, 16.525], [2.406, 0.476, 17.242], [9.495, 3.95, 19.54], [9.686, 3.133, 11.473], [3.304, 5.251, 15.55], [10.486, 7.806, 16.648], [9.468, 9.175, 21.701], [2.719, 9.784, 13.566], [3.178, 4.42, 17.729], [0.026, 3.52, 13.97], [4.241, 3.88, 19.766], [8.336, 0.223, 17.932], [3.041, 7.676, 18.231], [7.535, 9.541, 12.206], [5.576, 9.667, 15.929], [8.07, 1.047, 12.039], [0.995, 0.475, 15.206], [1.587, 3.887, 19.597], [7.2, 7.243, 17.486], [4.32, 6.623, 14.325], [5.153, 3.516, 16.631], [0.745, 8.401, 14.774], [4.334, 0.111, 12.559], [4.047, 2.349, 21.698], [0.279, 2.461, 15.742], [9.534, 7.742, 19.623], [5.326, 4.756, 13.614], [8.602, 8.866, 16.816], [3.895, 3.324, 14.767], [6.321, 9.216, 18.098]]}, "structure_after_r2SCAN": {"cell_angstrom": [10.5, 10.5, 31.0], "elements": "O O O O O O O O O Si O O Si Si O Si Si Si O O O O O O O Si O O O O O Si O O O O O O O O O O Si Si Si O Si O O O Si O O O Si Si O O Si Si Si O Si O Si Si O O Si O Si Si O Hf O O O O O O O Hf Hf O O O Hf Hf O Hf O O O Hf Hf O Hf O O O Hf O O O O O O Hf O O O O Hf O O Hf O Hf Hf O O O O Hf O Hf O O O O O Hf O Hf Hf O Hf Hf O Hf O Hf O O O Sm O O O Sm O O Sm O O Sm Sm Sm Sm O O O Sm Sm O O Sm O Sm O O O Sm O", "tags": "100100010010101110101101110110001101111000110010000000101110111110110000222121121221112121122211111112121211212221111122122112111222221221222122111111111111111111111111111111", "positions_angstrom": [[2.208, 2.317, 10.348], [7.977, 2.748, 7.065], [0.426, 9.484, 7.647], [1.087, 8.074, 11.135], [2.584, 2.646, 5.937], [4.185, 0.449, 6.398], [9.515, 9.741, 5.46], [1.848, 5.921, 10.141], [2.039, 4.202, 7.963], [7.746, 1.691, 8.26], [3.219, 6.892, 12.258], [6.371, 1.012, 7.803], [2.321, 0.903, 9.648], [0.568, 9.525, 6.02], [6.744, 1.163, 16.654], [5.226, 4.911, 9.86], [0.217, 4.061, 12.364], [9.56, 9.828, 8.435], [5.627, 9.34, 10.929], [1.297, 8.131, 5.523], [8.511, 6.112, 10.348], [3.752, 0.215, 10.066], [8.597, 4.931, 5.823], [9.036, 7.962, 12.182], [7.666, 2.254, 9.776], [3.062, 3.166, 11.394], [0.085, 3.268, 6.435], [7.675, 5.879, 12.879], [5.74, 5.755, 11.149], [8.351, 9.051, 7.679], [9.152, 0.88, 8.265], [5.559, 10.349, 7.056], [3.692, 2.261, 12.59], [10.267, 5.611, 12.267], [2.138, 6.81, 7.699], [1.174, 10.498, 10.246], [9.502, 9.431, 10.043], [7.05, 3.542, 11.958], [1.875, 4.038, 12.105], [9.245, 4.48, 8.407], [2.243, 1.184, 8.089], [7.773, 6.522, 7.774], [8.908, 6.408, 11.915], [2.442, 7.237, 10.944], [9.147, 3.828, 6.899], [1.614, 5.299, 5.64], [6.408, 4.962, 12.432], [8.038, 7.598, 5.438], [1.598, 0.23, 5.687], [6.657, 4.666, 9.034], [1.607, 3.85, 6.445], [4.051, 5.562, 8.957], [10.165, 6.702, 6.803], [6.602, 9.758, 5.916], [8.186, 2.536, 11.317], [1.216, 6.734, 6.364], [4.377, 1.153, 15.54], [10.155, 1.578, 17.719], [4.538, 9.266, 9.754], [2.69, 1.112, 6.52], [5.276, 1.872, 16.744], [6.013, 9.78, 13.648], [0.295, 9.44, 11.111], [3.425, 8.126, 9.941], [1.138, 9.575, 13.97], [8.066, 5.465, 8.955], [4.369, 3.693, 10.573], [0.196, 10.012, 12.642], [8.619, 6.443, 6.401], [5.19, 9.317, 8.288], [2.451, 5.576, 8.711], [8.099, 9.102, 6.067], [5.351, 3.746, 23.605], [3.881, 7.247, 24.992], [2.585, 2.0, 25.367], [1.48, 5.418, 21.822], [5.028, 8.997, 25.418], [6.757, 5.465, 21.77], [6.915, 0.37, 19.724], [7.88, 3.748, 23.415], [6.635, 3.683, 19.816], [6.467, 5.497, 23.896], [1.216, 2.0, 23.892], [1.374, 2.053, 21.681], [9.245, 5.544, 21.103], [1.674, 9.066, 21.63], [1.218, 8.999, 23.89], [10.256, 5.553, 19.095], [10.279, 1.997, 25.419], [2.681, 0.459, 21.301], [5.723, 7.365, 15.609], [2.586, 9.002, 25.365], [2.584, 5.503, 25.366], [3.881, 0.247, 24.995], [8.133, 3.782, 21.196], [3.475, 9.086, 16.649], [2.656, 3.777, 21.231], [4.557, 1.485, 18.169], [1.28, 5.856, 17.679], [3.941, 5.523, 21.391], [5.676, 9.028, 19.912], [2.631, 7.249, 23.408], [3.966, 7.922, 20.069], [5.026, 5.496, 25.418], [1.676, 0.505, 19.547], [7.835, 5.5, 25.372], [6.7, 1.943, 21.766], [5.337, 1.953, 20.146], [0.101, 3.749, 23.606], [6.679, 7.072, 19.787], [0.102, 7.249, 23.605], [10.279, 8.998, 25.418], [9.132, 7.248, 24.998], [0.878, 8.946, 17.928], [9.23, 2.022, 21.331], [5.424, 5.336, 20.071], [9.553, 0.105, 19.74], [0.264, 8.929, 19.948], [3.88, 3.746, 24.996], [7.881, 0.248, 23.413], [9.064, 5.804, 17.508], [7.837, 2.0, 25.373], [7.882, 7.247, 23.414], [0.065, 2.063, 19.699], [4.702, 5.921, 18.266], [6.468, 1.999, 23.898], [6.725, 8.999, 21.684], [4.415, 0.014, 20.424], [1.351, 7.109, 19.863], [2.63, 0.249, 23.409], [5.353, 0.249, 23.606], [9.133, 0.247, 24.996], [0.102, 0.248, 23.602], [1.216, 5.5, 23.892], [2.624, 7.077, 21.37], [5.027, 1.997, 25.422], [6.469, 8.998, 23.895], [8.185, 0.253, 21.339], [5.355, 7.247, 23.604], [9.131, 3.748, 24.999], [7.836, 9.001, 25.37], [8.167, 7.229, 21.249], [2.628, 3.749, 23.411], [10.278, 5.499, 25.42], [2.084, 2.597, 16.3], [2.248, 0.346, 17.174], [9.368, 3.704, 19.454], [9.69, 3.226, 11.367], [3.118, 5.284, 15.589], [10.334, 7.518, 16.433], [9.319, 8.942, 21.572], [2.704, 9.634, 13.542], [3.018, 4.174, 17.67], [0.067, 3.521, 13.86], [4.128, 3.688, 19.706], [8.283, -0.004, 17.807], [2.965, 7.441, 17.998], [7.577, 9.57, 12.076], [5.574, 9.572, 15.835], [8.153, 1.162, 12.12], [0.844, 0.215, 15.149], [1.462, 3.672, 19.515], [6.986, 6.891, 17.359], [4.023, 6.744, 14.288], [5.075, 3.445, 16.495], [0.82, 8.127, 14.58], [4.321, 0.098, 12.541], [3.899, 2.116, 21.57], [0.04, 2.257, 15.572], [9.359, 7.537, 19.458], [5.255, 4.847, 13.566], [8.416, 8.632, 16.588], [3.724, 3.342, 14.626], [6.2, 8.997, 18.016]]}, "notes_on_the_results": {"known_limit": "Where our DFT code holds a lanthanide's 4f shell in the core, it uses pslibrary's PAW files with an added f projector. That projector was set by agreement with VASP, so a repeat in VASP isn't wholly independent. "}, "run_times": ["melt and quench of 2 cells with the learned potential PET-MAD, 64 runs (174 atoms): 2,109 to 6,602 s each on 4 vCPUs (AMD EPYC, Intel Xeon).", "r²SCAN relaxation in our DFT code, 126 runs (174 atoms): 210 to 1,578 s each on 16 vCPUs (AMD EPYC, Intel Xeon).", "HSE06 single point in our DFT code, 4 runs (174 atoms): 785 to 1,140 s each on 16 vCPUs (AMD EPYC, Intel Xeon)."]}